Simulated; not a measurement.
{"formula": "NiCu2Au2", "space_group": "C2/m", "property": "Mössbauer parameters", "of": {"nucleus": "197Au"}, "method": {"name": "r²SCAN", "program": "dft", "known_error": "Those of linear gold(I) were 11 to 38% too small, and those of square-planar gold(III) up to 1.9 mm/s off, most of all where the measured one is near zero."}, "notes": ["Spin–orbit coupling is left out, which can move the gradients at and beside Au. In our tests it moved some heavy elements' by next to nothing, and Bi's in Bi₂Se₃ by over half."], "structure": {"cell": {"a": 8.327, "b": 3.82, "c": 5.897, "beta": 132.88}, "sites": [["Ni", "2a", 0, 0, 0], ["Cu", "4i", 0.1982, 0, 0.591], ["Au", "4i", 0.4083, 0, 0.1987]], "relaxed_in": "r²SCAN", "starting_structure": "a calculated one from the Alexandria database"}, "values": {"sites": {"Au": {"isomer_shift_mm_per_s": null, "quadrupole_splitting_mm_per_s": -0.26, "Vzz_1e21_V_per_m2": -2.41, "asymmetry": 0.27, "Vzz_axis": "at 41° to its shortest bond (to Cu)"}}}, "ground_state": {"method": "r²SCAN", "program": "dft", "energy_above_hull_meV_per_atom": 75, "magnetic_order": "none"}, "notes_on_the_results": {"notes": ["The parameters are for atoms at rest. Velocities are for the γ ray of 77.3 keV. The splitting has the sign of eQVzz, for the ground level's tabulated quadrupole moment Q of +547 mb (Stone, IAEA, INDC(NDS)-0833, 2021).", "At Au the isomer shift comes out as +2.01 mm/s.", "By Löwdin's projections in the DFT code, Au's d orbitals hold 9.73 electrons, and dxy + dx²−y² − (dxz + dyz)/2 − dz² is 0.00, with z along the axis of Vzz. These counts move charge from anions to cations, so they compare only between sites with like neighbours, and to about 0.03 electron. A positive imbalance makes Vzz more positive, but uneven p orbitals, which aren't counted, often outweigh it.", "The isomer shift is against a source in Pt, from the density at the nucleus by a straight line that is fitted to the measured shifts of 12 sites. It misses those by nearly a fifth of their range, so the shift isn't given as a value."]}, "run_times": {"this_property": ["r²SCAN single point with electric field gradients (5 atoms, 6,000 k-points): 48 s on 16 vCPUs (Intel Xeon).", "r²SCAN single point with electric field gradients on a coarser k-mesh as a check (5 atoms, 2,808 k-points): 53 s on 4 vCPUs (Intel Xeon).", "r²SCAN single point (5 atoms, 1,296 k-points): 43 s on 4 vCPUs (AMD EPYC).", "Together these used 19 vCPU-minutes."]}}